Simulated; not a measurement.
{"formula": "CeP2", "space_group": "P2_1/c", "property": "orbital make-up of the electronic states", "method": {"name": "r²SCAN, with Löwdin's projections of the states", "program": "our DFT code", "known_error": "In our tests on 61 crystals, our DFT code and VASP agreed within 0.05 eV on a centre and 1 point on a share nine times in ten, but another choice of orbitals often changes a share by 10 to 60% of itself, and typically moves a centre by 0.1 eV, or by 0.3 for an early metal's d and 0.7 for a metal's p."}, "notes": ["Our DFT code projects the states on free atoms' orbitals, made orthogonal by Löwdin's method, and our own script averages over energy, so counts and shares are approximate.", "A shell's centre is the mean energy of the middle 80% of its filled states, over all its element's atoms, and its marks are the means around their 10% and 90% points. Its count includes its share of the bonds, so a formally empty shell has one too.", "Energies are from the Fermi level, and states are counted down to −12 eV, or −17 for Ce 5d and P 3p. A shell may have gaps between its marks, so its centre is a mean and needn't be a level. Weight in a distant band can pull a mark far out, and the centre too.", "Densities of states are of both spins, and are converged to about 5%, except beside narrow peaks and in dips. Those at the Fermi level are averaged over about 0.1 eV, so beside a steep edge they take in its tail.", "The rest of the states lies in shells that aren't named, such as most elements' outer s, or in no orbital, as between the atoms. Most metals' empty p shells aren't projected on, so their neighbours' counts and shares take in part of that weight.", "The d shell of Ce is wide enough to take in part of the neighbours' states, so its weight in the filled states and at the Fermi level can be too high.", "These states are calculated without spin–orbit coupling, which would split Ce 4f.", "The remaining notes are on the crystal's structure and ground state.", "r²SCAN leaves the 4f electron of trivalent Ce at the Fermi level, which can make an insulator a metal. A partly filled 4f shell has several states in r²SCAN, and a calculation can end in one that is up to 0.1 eV per atom above the lowest.", "r²SCAN can give a metal moments that are too large, or that the real one lacks, and can choose the wrong order."], "caution": "The crystal's structure or ground state is in some doubt; see the notes after the results.", "structure": {"cell": {"a": 4.082, "b": 6.567, "c": 10.144, "beta": 105.96}, "sites": [["Ce", "4e", 0.0798, 0.1837, 0.3598], ["P", "4e", 0.307, 0.6223, 0.4526], ["P", "4e", 0.4672, 0.1606, 0.6648]], "relaxed_in": "r²SCAN", "starting_structure": "a calculated one from the Materials Project"}, "values": {"filled_shells": {"Ce 5d": {"electrons_per_atom": 2.1, "centre_eV": -3.38, "lower_mark_eV": null, "upper_mark_eV": -1.1}, "Ce 4f": {"electrons_per_atom": 1.2, "centre_eV": -0.4, "lower_mark_eV": -2.2, "upper_mark_eV": -0.1}, "P 3p": {"electrons_per_atom": 3.5, "centre_eV": -3.34, "lower_mark_eV": -7.2, "upper_mark_eV": -1.3}}, "states_at_the_fermi_level_per_eV_per_atom": 0.32, "mean_states_per_eV_per_atom_in_ranges_from_the_fermi_level": {"−1.5 to 0 eV": 0.56, "−0.3 to 0 eV": 1.08, "0 to 0.3 eV": 0.17, "0 to 1.5 eV": 1.54}, "shares_at_the_fermi_level_percent": {"Ce 4f": 83, "Ce 5d": 9, "P 3p": 6, "the rest": 2}, "states_at_the_fermi_level_per_eV_per_atom_of_its_element": {"Ce 5d": 0.088, "Ce 4f": 0.79, "P 3p": 0.03}}, "ground_state": {"method": "r²SCAN", "program": "our DFT code", "energy_above_hull_meV_per_atom": 1, "magnetic_order": "ferromagnetic", "kind_of_order_is_decided_in_this_method": false}, "notes_on_the_results": {"notes": ["Part of Ce 5d lies far down, among the s bands, which pull its lower mark down to −9.9 eV, so that isn't given as a value.", "Within 1.5 eV of the Fermi level the density of states, per eV and atom and averaged over about 0.1 eV, is highest (4.48) at the upper end of that range. Within 1.5 eV of the Fermi level it is lowest (0.035) at −0.50 eV.", "The remaining notes are on the crystal's structure and ground state.", "The magnetic order is undecided, since the lowest states are too close to rank with confidence."]}, "run_times": {"this_property": ["Our DFT code, r²SCAN single point with density of states (12 atoms, 216 k-points, 1,120-point k-mesh for the density of states, spin-polarised): 6.2 min on 16 vCPUs (AMD EPYC)."]}}